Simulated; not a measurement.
{"formula": "BiNi9TeS8", "space_group": "P4/mmm", "property": "electric field gradients and quadrupole couplings", "method": {"name": "r²SCAN", "program": "our DFT code", "known_error": "In our tests on 74 crystals, none a known magnet or with a U, 83 quadrupole couplings lay typically 10% from the measured ones, but small ones can be far off, and in four salts with nearly degenerate d orbitals Fe's Mössbauer splittings were mostly 1.6 to 3 times too large."}, "notes": ["The gradients are for atoms at rest. Vzz is the tensor's principal value of largest size. A coupling is the size of eQVzz/h, for the isotope's tabulated quadrupole moment Q (Stone, IAEA, INDC(NDS)-0833, 2021, and for Bi arXiv:2503.19488). A site's number counts its element's sites in the structure's order. The gradients are calculated with harder PAW data than usual, which can change the gradients at elements other than Bi by about a tenth.", "Spin–orbit coupling is left out, which can move the gradients at and beside Bi and Te. In our tests it moved some heavy elements' by next to nothing, and Bi's in Bi₂Se₃ by over half.", "The gradients are those of the magnetic state, whose order, uneven filling of the orbitals or slight distortion can give a site a gradient or an asymmetry that the structure's symmetry forbids. Where it makes a site's atoms differ, the largest is given. An NQR line leaves out the hyperfine field of that order, which would split it."], "caution": "Some of these results are doubtful; see the notes after them.", "structure": {"cell": {"a": 7.277, "c": 5.411}, "sites": [["Bi", "1a", 0, 0, 0], ["Ni", "1b", 0, 0, 0.5], ["Ni", "8t", 0.1779, 0.5, 0.2506], ["Te", "1d", 0.5, 0.5, 0.5], ["S", "4j", 0.2711, 0.2711, 0], ["S", "4m", 0.3136, 0, 0.5]], "relaxed_in": "r²SCAN", "starting_structure": "a calculated one from the Materials Project"}, "values": {"sites": {"Bi": {"Vzz_1e21_V_per_m2": -99.1, "asymmetry": 0.0, "Vzz_axis": "along c (towards a neighbouring Ni)", "isotope": "209Bi", "quadrupole_coupling_size_MHz": 1011, "highest_NQR_line_MHz": 168}, "Ni1": {"Vzz_1e21_V_per_m2": -1.73, "asymmetry": 0.0, "isotope": "61Ni", "quadrupole_coupling_size_MHz": 6.78, "highest_NQR_line_MHz": 3.39}, "Ni2": {"Vzz_1e21_V_per_m2": -3.48, "asymmetry": 0.89, "isotope": "61Ni", "quadrupole_coupling_size_MHz": 13.6, "highest_NQR_line_MHz": 7.67}, "Te": {"Vzz_1e21_V_per_m2": 0.2, "asymmetry": 0.0}, "S1": {"Vzz_1e21_V_per_m2": 2.78, "asymmetry": 0.6, "isotope": "33S", "quadrupole_coupling_size_MHz": 4.66, "highest_NQR_line_MHz": 2.47}, "S2": {"Vzz_1e21_V_per_m2": 4.0, "asymmetry": 0.08, "isotope": "33S", "quadrupole_coupling_size_MHz": 6.72, "highest_NQR_line_MHz": 3.36}}}, "ground_state": {"method": "r²SCAN", "program": "our DFT code", "energy_above_hull_meV_per_atom": 42, "magnetic_order": "antiferromagnetic", "kind_of_order_is_decided_in_this_method": false}, "notes_on_the_results": {"notes": ["By Löwdin's projections, Bi's p orbital along the axis of Vzz holds 1.19 electrons, and the two across it 0.73 each on average. These counts move charge from anions to cations, so they compare only between sites with like neighbours, and to about 0.03 electron. They can explain a change of tens of percent in a gradient, but no smaller one.", "The gradient at Ni1 and Ni2 is less sure than the known error says. In our repeats of gradients over 0.3 × 10²¹ V/m² that passed our other checks, our DFT code's and VASP's sizes differed by over a quarter at 17 of 48 sites of Ni and 12 of 44 of Ir, against 4% of all others.", "At Ni1, Ni2, Te, S1 and S2, a coarser mesh of k-points may change the gradient by up to a quarter, or by 0.04 × 10²¹ V/m² where it is small.", "Where the asymmetry is near 1, Vzz's sign and axis say little.", "The remaining notes are on the crystal's structure and ground state.", "The magnetic order is undecided, since the lowest states are too close to rank with confidence. DFT often gives a metal weak moments that the real one lacks, so this one's may not be real."]}, "run_times": {"this_property": ["Our DFT code, r²SCAN single point with electric field gradients, 2 runs (19 atoms, spin-polarised, 800 eV cutoff): 4.7 min (300 k-points) and 9.8 min (686 k-points) on 16 vCPUs.", "Our DFT code, r²SCAN single point (19 atoms, 300 k-points, spin-polarised): 63 s on 16 vCPUs (AMD EPYC).", "Together these used 4.1 vCPU-hours."]}}